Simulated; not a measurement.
{"formula": "TiC", "space_group": "Fm-3m", "property": "dilute substitutional solute", "of": {"solute": "La", "on_the_site_of": "Ti"}, "method": {"name": "r²SCAN supercell, relaxed in a fixed cell and corrected for its strain", "program": "dft", "known_error": "In pure non-magnetic metals, plain r²SCAN missed 22 measured heats of solution by 0.13 eV on average and up to 0.5, 32 changes of volume by 0.6 Å³ and up to 3.8, with transition metals' the worst, and 18 bindings with a vacancy by 0.07 eV and up to 0.2, and all three heats at saturation were 0.3 to 0.7 eV too high; no compound was checked."}, "notes": ["One atom of La took the place of one of Ti in a supercell of 72 atoms that repeats every 9.7 Å, and the atoms were relaxed in the fixed cell.", "No site between the atoms was calculated. Each relaxation kept its starting symmetry, so a lower form with less would have been missed. Zero-point motion and the entropy of vibrations are left out."], "caution": "Some of these results are doubtful; see the notes after them.", "structure": {"cell": {"a": 4.328}, "sites": [["Ti", "4a", 0, 0, 0], ["C", "4b", 0.5, 0.5, 0.5]], "relaxed_in": "r²SCAN", "starting_structure": "a measured one from the Crystallography Open Database"}, "values": {"replaces": "Ti", "heat_of_solution_from_its_element_eV": 5.38, "chemical_potential_of_the_replaced_atom_for_that_heat_from_its_element_eV": -1.96, "heat_of_solution_at_saturation_eV": 5.95, "change_of_volume_Å3_per_solute_atom": 18.0, "strongest_binding_with_a_neighbouring_vacancy_that_is_not_rare_at_that_chemical_potential_eV": 1.99, "that_vacancy_is_of": "C"}, "ground_state": {"method": "r²SCAN", "program": "dft", "energy_above_hull_meV_per_atom": 0, "magnetic_order": "none"}, "notes_on_the_results": {"notes": ["Its heat of solution on Ti is 5.38 eV, counted from double hcp La (space group P6_3/mmc). That is for the growth of the host that favours the solute most, with a chemical potential, counted from the element at 0 K, of −1.96 eV for Ti, in equilibrium with elemental C. At saturation the heat on Ti is 5.95 eV, with chemical potentials, counted from the elements at 0 K, of −0.15 eV for La and −1.54 eV for Ti, in equilibrium with solid LaC from Alexandria. That heat depends on how stable solid LaC really is, for which only a predicted structure was used. The higher that is, the less dissolves there. The other elements' sites weren't calculated, and may be cheaper.", "Relaxing moves the nearest atoms: 6 C by 0.17 Å outwards on average. By the cell's stress and the host's bulk modulus, each atom of La would swell the crystal by 18.0 Å³, or 177% of a mean atom's volume. For the fixed cell's strain, 0.24 eV has been taken off its energy there. For so large a misfit, larger cells changed the heats by up to 0.2 eV in our tests. No moment was put on the solute.", "Its binding energy with a vacancy of C at 2.16 Å is 1.99 eV, so they attract. There the La, which is on Ti, moves 0.49 Å towards the empty site, which is 23% of the way. With other neighbours it is 0.63 eV for Ti at 3.06 Å. Each is counted from the solute and the vacancy in cells of their own, with every cell corrected for its strain. A lone vacancy takes 0.71 eV on C and 7.42 eV on Ti, in the growth for which the heat of solution is given. A kind that takes over 0.3 eV more than the cheapest is rare, and its binding doesn't count."]}, "run_times": {"this_property": ["Choice of a supercell: 4 s on 16 vCPUs (Intel Xeon).", "r²SCAN single point, 3 runs (2 atoms, 7,776 k-points): 40 to 48 s each on 4 vCPUs, summing to 2.3 min.", "r²SCAN single point, 9 runs: from 25 s (71 atoms, 3×3×3 k-mesh, spin-polarised) to 6.7 min (71 atoms, 6×6×6 k-mesh) on 16 vCPUs, summing to 17 min.", "r²SCAN single point (71 atoms, 6×6×6 k-mesh, spin-polarised): 7.7 min on 32 vCPUs (AMD EPYC).", "r²SCAN relaxation in a fixed cell, 11 runs (3×3×3 k-mesh): from 17 s (72 atoms, 4 steps) to 2.9 min (71 atoms, spin-polarised, 4 steps) on 16 vCPUs (AMD EPYC), summing to 11 min.", "Together these used 12 vCPU-hours.", "Its runs, timed or not, include those on the perfect crystal, but not any shared ones behind its elements' energies and its competing phases."]}}